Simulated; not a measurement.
{"formula": "Ga2S3", "space_group": "Cc", "property": "dielectric response", "method": {"name": "r²SCAN perturbation theory, at 0 K", "program": "dft", "known_error": "In our tests against measurements, in r²SCAN, electronic permittivities of main-group and closed-shell compounds were typically 4% too high (65 crystals), and static ones under 20 were 4% off (85, mostly measured at room temperature)."}, "notes": ["The indices and the reflectance, at normal incidence, hold well below the gap and above the vibrations, and the polarisability is by Clausius and Mossotti's relation. A single permittivity is a mean over directions, and the single index and the reflectance follow from the mean electronic permittivity. The principal indices are listed lowest first, and the birefringence is their spread.", "Tensors have x along a and y in the plane of a and b, and a Born tensor is that of the atom at its site's listed position, with a row for each direction of the field. An element's sites are numbered in the structure's order.", "The listed frequencies are harmonic, at Γ and transverse, with each degenerate set given once. Stability away from Γ wasn't calculated.", "The static permittivity is for a cell that keeps its shape, so it leaves out any part from a piezoelectric strain.", "The remaining notes are on the crystal's structure and ground state.", "A crystal with this formula and space group has been made, but this one began from another, predicted structure, and needn't have the same arrangement of atoms.", "The gap in r²SCAN is typically 20 to 30% too narrow, by our tests."], "caution": "Some of these results are doubtful; see the notes after them.", "structure": {"cell": {"a": 6.416, "b": 11.271, "c": 6.377, "beta": 108.69}, "sites": [["Ga", "4a", 0, 0.0841, 0], ["Ga", "4a", 0.0325, 0.2531, 0.5038], ["S", "4a", 0.1381, 0.413, 0.3655], ["S", "4a", 0.1489, 0.251, 0.8872], ["S", "4a", 0.1527, 0.0795, 0.3826]], "relaxed_in": "r²SCAN", "starting_structure": "a calculated one from the Materials Project"}, "values": {"static_permittivity": 9.08, "electronic_permittivity": 5.57, "ionic_permittivity": 3.51, "refractive_index": 2.36, "principal_refractive_indices": [2.345, 2.346, 2.389], "birefringence": 0.044, "reflectance_below_the_gap": 0.164, "electronic_polarisability_Å3_per_formula_unit": 15.7, "static_permittivity_tensor": [[8.57, 0, -0.71], [0, 8.69, 0], [-0.71, 0, 9.97]], "electronic_permittivity_tensor": [[5.57, 0, -0.09], [0, 5.5, 0], [-0.09, 0, 5.64]], "born_charges_e": [{"site": "Ga1", "mean": 2.68, "tensor": [[2.77, 0.46, -0.24], [-0.66, 2.6, -0.07], [-0.37, -0.03, 2.68]]}, {"site": "Ga2", "mean": 2.66, "tensor": [[2.62, 0.53, 0.12], [-0.49, 2.65, -0.31], [0.24, 0.32, 2.71]]}, {"site": "S1", "mean": -1.62, "tensor": [[-2.13, -0.54, -0.02], [-0.55, -1.58, 0.04], [-0.09, -0.05, -1.15]]}, {"site": "S2", "mean": -1.86, "tensor": [[-2.16, -0.61, -0.21], [-0.48, -1.36, 0.39], [-0.23, 0.41, -2.06]]}, {"site": "S3", "mean": -1.87, "tensor": [[-1.1, -0.15, 0.35], [-0.04, -2.32, 0.13], [0.44, -0.07, -2.19]]}], "infrared_active_frequencies_cm-1": [74, 81, 105, 110, 122, 123, 141, 148, 153, 155, 176, 230, 266, 272, 284, 308, 313, 319, 333, 339, 342, 343, 345, 383, 383, 401, 401], "permittivity_that_each_adds": [0.01, 0.09, 0.09, 0.19, 0.49, 0.03, 0.16, 0.2, 0.01, 0.02, 0.04, 0.05, 0.07, 0.0, 0.16, 0.64, 0.29, 0.4, 0.09, 0.02, 0.13, 0.04, 0.01, 0.01, 0.03, 0.06, 0.17], "other_optical_frequencies_cm-1": [], "highest_polar_longitudinal_frequency_cm-1": 429}, "measured": ["Measured on Ga2S3 (γ, F-43m): electronic permittivity 5.8 (298 K, infrared reflectivity).", "Measured: highest zone-centre phonon 407 cm⁻¹ (powder, Raman scattering).", "Measured: size of the birefringence 0.0239 (β, monoclinic, single crystal).", "Measured on Ga2S3 (γ, F-43m): static permittivity 7.5 (298 K, infrared reflectivity).", "Measured on Ga2S3 (γ, F-43m): zone-centre LO phonon 10.8 THz (298 K, infrared reflectivity)."], "ground_state": {"method": "r²SCAN", "program": "dft", "energy_above_hull_meV_per_atom": 0, "magnetic_order": "none"}, "notes_on_the_results": {"notes": ["The k-mesh may be coarse for the vibrations. It wasn't refined further, since a small error in their forces would change the static permittivity by under 4%.", "Of the 3.51 that the ions add to the mean permittivity, 0.64 comes from the vibration at 308 cm⁻¹ (kinetic energy 75% S and 25% Ga), 0.49 from that at 122 cm⁻¹ (69% S and 31% Ga) and 0.40 from that at 319 cm⁻¹ (76% S and 24% Ga). The lowest vibration that adds 0.1 or more is at 110 cm⁻¹ (72% Ga and 28% S), and adds 0.19. The polar vibrations' mean frequency, weighted by what each adds and taken over inverse squares, is 184 cm⁻¹. That leaves out those under 105 cm⁻¹, which together add only 0.10.", "The lowest optical vibration's kinetic energy is 67% Ga and 33% S, and the highest one's 80% S and 20% Ga."]}, "run_times": {"this_property": ["r²SCAN DFPT Γ-point phonons, permittivity and Born charges with their ground state (10 atoms, 80 k-points, further k-points of its own for the field's response): 62 s on 16 vCPUs (AMD EPYC)."]}}